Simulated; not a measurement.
{"formula": "Nd2ZrSe5", "space_group": "Pnma", "property": "electric field gradients and quadrupole couplings", "method": {"name": "r²SCAN", "program": "our DFT code", "known_error": "In our tests on 74 crystals, 83 quadrupole couplings of various elements lay typically 10% from the measured ones, and within 25% four times in five, though small ones can be far off."}, "notes": ["The gradients are for atoms at rest. Vzz is the tensor's principal value of largest size. A coupling is the size of eQVzz/h, for the isotope's tabulated quadrupole moment Q (Stone, IAEA, INDC(NDS)-0833, 2021). A site's number counts its element's sites in the structure's order.", "Any hyperfine field from the 4f moments of Nd is left out.", "The remaining notes are on the crystal's structure and ground state.", "Nd is calculated as trivalent, with its 4f electrons held in the core, so their moment and levels are left out. Its PAW file is pslibrary's, regenerated with an added f projector that was set by agreement with VASP."], "caution": "Some of these results are doubtful; see the notes after them.", "structure": {"cell": {"a": 12.259, "b": 8.311, "c": 7.743}, "sites": [["Nd", "8d", 0.1777, 0.0028, 0.0303], ["Zr", "4c", 0.4931, 0.25, 0.0775], ["Se", "4c", 0.2066, 0.25, 0.3176], ["Se", "4c", 0.3183, 0.25, 0.8382], ["Se", "4c", 0.4957, 0.25, 0.4455], ["Se", "8d", 0.0882, 0.0367, 0.6633]], "relaxed_in": "r²SCAN", "starting_structure": "a calculated one from the Materials Project"}, "values": {"sites": {"Nd": {"Vzz_1e21_V_per_m2": null}, "Zr": {"Vzz_1e21_V_per_m2": -4.42, "asymmetry": 0.97, "Vzz_axis": "along b", "isotope": "91Zr", "quadrupole_coupling_size_MHz": 18.8, "highest_NQR_line_MHz": 5.01}, "Se1": {"Vzz_1e21_V_per_m2": 3.76, "asymmetry": 0.92}, "Se2": {"Vzz_1e21_V_per_m2": 2.35, "asymmetry": 0.77}, "Se3": {"Vzz_1e21_V_per_m2": 1.82, "asymmetry": 0.69}, "Se4": {"Vzz_1e21_V_per_m2": 5.23, "asymmetry": 0.62}}}, "ground_state": {"method": "r²SCAN", "program": "our DFT code", "energy_above_hull_meV_per_atom": 0, "magnetic_order_without_4f_moments": "none"}, "notes_on_the_results": {"notes": ["In 10²¹ V/m², Vzz comes out as +6.14 (asymmetry 0.37) at Nd. That isn't given as a value, since the 4f electrons are frozen as a round shell, which leaves out their own gradient.", "Where the asymmetry is near 1, Vzz's sign and axis say little.", "The remaining notes are on the crystal's structure and ground state.", "At its size, the gap in r²SCAN is typically 20 to 40% too narrow, by our tests, and can be under half the real one."]}, "run_times": {"this_property": ["Our DFT code, r²SCAN single point with electric field gradients (32 atoms, 75 k-points): 53 s on 16 vCPUs (Intel Xeon)."]}}